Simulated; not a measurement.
{"film": "Ni", "face": "Ni(111)", "precursor": "Ni(dmap)2", "co_reactants": ["O2", "H2"], "abbreviations": {"Hdmap": "1-dimethylamino-2-propanol, C5H13NO", "dmap": "1-dimethylamino-2-propoxide, C5H12NO"}, "about": "A calculated cycle of thermal atomic layer deposition (ALD), in growth on one face of the film itself, so it says nothing of nucleation on another material. Its values are calculated, and use a measurement only where they say so. The precursor and the process may never have been tried, and volatility wasn't calculated. * marks an adsorbed species, (g) a gas and (s) a solid. Formulas show which atoms are joined, and no multiple bonds.", "caveat": "In rev-vdW-DF2's tests of this slab with Cl, CO and an adatom, a finer k-mesh than the energies' moved an energy of adsorption by up to 0.01 eV (0.8%), a wider cell (where the site was the same) by 0.007 eV (0.4%), and more held layers by 0.01 eV (0.6%), where the percentages are of those energies' mean size. r²SCAN+rVV10 makes the clean slab a stronger magnet than rev-vdW-DF2 does (0.81 μB an atom against 0.65), and can stand apart on it: counted from CH₄ and H₂, it puts a C atom 0.48 eV higher, against at most 0.13 on the pure metals without spin.", "series": ["Thermal ALD on Ni(111) with O2 and then H2, in which the metal's precursor changes", "Thermal ALD on Ni(111) from Ni(dmap)2, in which the co-reactant changes", "Thermal ALD from Ni(dmap)2 and O2 and then H2, in which the film or its face changes"], "conditions": "Ni(dmap)2 at 10 Pa for 2 s, then O2 at 100 Pa for 10 s, then H2 at 100 Pa for 10 s, each followed by 5 s in vacuum.", "method": {"slab": "The slab was cut from the crystal at rev-vdW-DF2's lattice (a = 3.497 Å), and is 6.1 Å thick, with its lowest 50% of atoms held. It's a magnet in rev-vdW-DF2, with up to 0.7 μB on an atom, and the learned potentials that proposed its structures take no spin.", "dft": "Plane-wave PAW DFT in our DFT code. Each adsorbed fragment and each step was calculated alone on a slab about 11 to 14 Å wide. Learned potentials proposed poses and paths, and rev-vdW-DF2 gave the structures and the adsorbates' harmonic vibrations. r²SCAN+rVV10, optB88-vdW and RPBE are single points on those. optB88-vdW is close kin to rev-vdW-DF2, so their agreement shows little. RPBE has no dispersion, and can leave a molecule unbound on those structures, which acts as a false barrier to its landing, so its kinetics means little for bulky precursors.", "network": "The steps were listed by rule: the loss of each ligand, the scissions of small fragments, chosen transfers of H and of ligands, and the ways to volatile products. A step outside that list may be faster. A metal complex or silane that any of our cycles doses is taken only in the pose in which it lands, even where a step makes it on the face. Some have a form that is lower by 0.2 to about 2 eV, so such a step can be far too slow. A larger ligand breaks down only by the one or two routes that a rough search with the learned potential PET-MAD found easiest, and takes H in one order. That choice matters: for one Ru precursor, adding other cycles' carbon fragments cut the growth 7 to 600 times, and the precursor's own deposition thousands of times.", "rates": "Harmonic transition-state theory, on the adsorbates' own modes less a saddle's lowest, with those under 50 cm⁻¹ raised to that, and ideal gases with their full entropy. There's no tunnelling, and equivalent paths count once. Diffusion and a molecule's landing in its adsorbed state are assumed to have no barrier. An atom joins or leaves a solid, with no barrier, as a bare adatom. On a flat face a lone one usually lies well above the solid, so the last ligand may leave more easily at a real step or island. A metal atom can also do so with one of the face's O, as at a kink, and in a further run with one halogen. Either can give etching, which may or may not be real. Where DFT's layers of a compound film's own elements, or of Al or Zn, gather into islands, atoms also pass straight between those and the solids, which can speed etching as well as growth, though a step's values are a lone adatom's. Other atoms first have to leave theirs.", "simulation": "Our own mean-field rate equations, with 15 sites a nm² and nothing fitted to measurements, ran from the clean face for up to 100 cycles. Residues can go on building up for thousands, so even a growth that isn't marked as still changing may later fall, or stop. By-products never return, one with a metal, Si or B but no C or H leaves no faster than its vapour pressure in that functional allows (where it isn't also a reactant, and the calculated solids and 100 Pa of O2 can make it up; RPBE's is often many powers of ten above the others', and can give false etching), and the face keeps its structure. In a cycle, residues stay on top and block the face, and a solid that their chemical potentials favour is only noted. The precursor was also run by itself, on the steps that all its cycles on this face share, and once more with its metal's carbides, nitrides, oxides and phosphides free to grow and one atomic layer of the film within reach. Any carbon of its own can also become graphite, with no barrier, in a third such run, and in no other. In those three its own O, and its N except on a nitride, are crowded as its other fragments are. No other solid has a surface of its own, so the model can miss the growth of an oxide that ends a real window. The cycles ended sooner only where they repeated exactly, or were very slow to integrate. Any others are marked as still changing if their deposit varied by over 5% plus 0.005 atoms a nm² in the last 30, unless they swing. A swing's mean can depend on the time steps. Bare foreign adatoms that are under 1e-20 a site name no solid, unless the face also holds islands of them, or bare carbon chains.", "crowding": "A fragment's binding weakens as in DFT's layers of it, or of one with the same two or more atoms other than H, and steeply beyond the densest, which a small cell can make too sharp for a large ligand. Any other, and NH3, is raised by the layer's spreading pressure times its van der Waals footprint, and if it's volatile by at most its binding. Any attraction in DFT's layers is left out, unless single atoms gather into islands. A gas with a calculated vapour pressure counts as volatile above 1e-4 Pa, a sharp switch that can itself start or stop the growth. Only this cycle's own layers lend their curves, so another cycle on this face may crowd the same fragment differently. A molecule that may lie on top of the layer takes almost no room, so one that evaporates slowly can pile up past a layer. A metal complex's saddle is raised as its reactants are, and any other by the mean of its two sides. There are no hydrogen bonds between unlike species, so NH3 and H2O are hindered too much. In 5678 of our rev-vdW-DF2 calculations of a fragment or a saddle in a layer of another, made after this rule was chosen, the mean rise was 0.52 eV, and 0.80 eV by this rule, whose mean error was 0.50 eV (77% of the rises' mean size). 40% of those layers were of O, CO, Cl or F, and 75% on pure metals. A full layer can jam, since a step's products need their whole size in it, which can give a false lack of growth. Growth can be very sensitive to those sizes: making one residue 7% smaller cut one cycle's a hundredfold, and giving fragments that differ only in H their own sizes, in place of one, moved some onsets by over 200 K, in several functionals alike. The model also assumes that H crowds only H, that bare metal atoms crowd only each other, that a co-reactant's own O, N, halogen, Si, B, Al or Zn species crowd only each other (but for O beside a halide or oxide precursor), and that all the rest crowd each other. In DFT's layers those groups do crowd each other. The assumption stands in for a real layer's defects and for reactions on top of it, so the groups' amounts can add up to more than a real face holds. One further run has a single group. Where a layer was calculated in two cells, and its lone fragment binds more strongly in the wider one than in the narrower, that gain is left out, as is any smaller repulsion."}, "checks_against_measurements": ["This model missed our pass mark against published processes (70% of each outcome right, and temperatures within 50 K, better than guessing their median and 75% in order). So did an earlier version, whose cases guided its changes. It ran at its own doses, on flat faces, and is fitted to no case, but wasn't built blind to any. Growth counted, self-limited or not, at any temperature that the paper tried, unless one foreign solid stayed favoured. The figures are rev-vdW-DF2's. Its new cases are too few for a pass. Of 6 processes that grew the metal, it grew it in 3, but all of those are just old cases with one more dose. In 6 that grew an oxide or a nitride, it grew no metal, but nothing else either. For 7 precursors, its temperatures of decomposition were a mean 219 K from the published ones (42% of the absolute temperature; +162 K with its sign), or 120 K (23%; +40 K) if their carbon can become graphite, against 85 K for guessing their median. Many of the published ones are only upper bounds, and one is disputed. On the old cases, which are no test of the changes, it grew the metal in 19 of the 24 that did (RPBE in 4, and rev-vdW-DF2 in 2 if every adsorbate crowds every other), and wrongly in 3 of the 11 that didn't. It was off by 78 K (16%; +58 K) in 18 lowest reported temperatures of growth, against 47 K for guessing, and by 267 K (50%; +255 K) in 8 of decomposition, or 126 K (24%; +37 K) with graphite, against 86 K. Temperatures outside 50 to 650 °C count as those ends, and without graphite 9 of the 15 precursors didn't decompose below 650 °C. Most of the processes that grew the metal burn the ligands of Ru, Rh or Ir, and none confirms the model's growth from a chloride, or of a silicide or an aluminide.", "The model also missed our pass mark on published processes for Co, Cu, Ni, Pt, W and four nitrides, with no silicide or aluminide among them. They were listed beforehand, but the model was then changed after runs on closely related cycles, and a few weren't calculated. In rev-vdW-DF2 it grew the metal in 13 of 15 that did (7 if every adsorbate crowds every other, and 4 in RPBE), though two of those were only a Cu precursor's own decomposition. The count stayed at 13 until more of nitrogen's steps were added, which made it 14, but that came after these results had been seen, so the gain is no test. It grew the metal in just 2 of 12 more that had been set aside as poorer tests. It grew a conducting nitride in 2 of 10 that did, and only from 450 °C. Of 28 that gave an oxide, another nitride or nothing, it wrongly grew the conductor in 11 (4 with that crowding), and nothing in 14. With O₂ or O₃ as the only co-reactant, all 12 processes of Co, Cu, Ni and W really gave oxides, but it gave the metal in 7. It was off by a mean 122 K (23% of the absolute temperature; +89 K with its sign) in 11 lowest reported temperatures of growth, most of all on the nitrides, against 79 K for guessing their median. In 11 temperatures of decomposition, many only bounds and none on Cu or Ni, it was off by 264 K (51%; +264 K), or 135 K (26%; +84 K) with graphite, against 66 K. Those figures count as 650 °C the 2 that didn't grow below that, and the 7 that didn't decompose (1 with graphite).", "Against the tabulated enthalpies of 26 whole reactions of 12 precursors (halides, carbonyls and RuO₄), for each molecule of precursor, the mean absolute error was 1.57 eV (47% of the mean size) in rev-vdW-DF2, 1.59 (47%) in r²SCAN+rVV10, 1.94 (57%) in optB88-vdW and 1.76 (52%) in RPBE. Every one was too far uphill in every method, so the methods' spread doesn't show this error. VASP repeated three of them in all but RPBE, and was a further 0.05 to 0.36 eV uphill (2% to 13% of the error). In rev-vdW-DF2, 93 differences between them of over 0.3 eV (5.1 on average) were 15% off, and 95% had the right sign. So rev-vdW-DF2 missed our pass mark (0.5 eV and 15%). For 3 that burn two precursors' ligands, the mean absolute error was 5.53 eV (8.9% of the mean size) in rev-vdW-DF2, 4.46 (7.1%) in r²SCAN+rVV10, 5.67 (9.1%) in optB88-vdW and 4.88 (7.8%) in RPBE. So rev-vdW-DF2 missed our pass mark (the same).", "Against 15 barriers of small molecules on Ru, Rh, Ir and NiAl, derived from measurements (three are those of functionals that match molecular beams, one of them RPBE), the mean absolute error was 0.41 eV (46% of the mean size) in rev-vdW-DF2, 0.50 (55%) in r²SCAN+rVV10, 0.35 (39%) in optB88-vdW and 0.16 (18%) in RPBE. On average rev-vdW-DF2 put the 7 from the gas 0.56 eV (77%) too low, the 5 splittings on the surface 0.29 eV (31%) too low and the 3 recombinations 0.28 eV (22%) too high. In rev-vdW-DF2, 29 differences between them of over 0.2 eV (0.87 on average) were 58% off, and 86% had the right sign. So rev-vdW-DF2 missed our pass mark (0.2 eV and 25%, with differences under 50% off and 85% right in sign). RPBE met it. Trends between faces are barely tested. No measured case had a halogen, a precursor or a large ligand, or was on Mo or a silicide.", "Against 9 binding energies of H, O and small molecules on Ru, Rh and Ir, derived from measurements, the mean absolute error was 0.33 eV (29% of the mean size) in rev-vdW-DF2, 0.49 (43%) in r²SCAN+rVV10, 0.33 (29%) in optB88-vdW and 0.29 (25%) in RPBE. In rev-vdW-DF2, all of them were too strong. RPBE's error is mostly that of NH₃ and two alkanes, which it binds too weakly or not at all. In rev-vdW-DF2, 7 differences between them of over 0.2 eV (0.61 on average) were 25% off, and 100% had the right sign. So rev-vdW-DF2 missed our pass mark (0.2 eV and 25%, with differences under 50% off and 85% right in sign). Trends between faces are barely tested. No measured case had a halogen, a precursor or a large ligand, or was on Mo or a compound."], "this_network": {"fragments": 88, "steps": {"with a saddle": 168, "with no saddle on their lowest proposed path": 2, "with an estimated top": 1}, "layers": 17}, "how_steps_are_given": "Each functional's list is the reaction energy and the barrier (electronic, in eV), and log10 of the rate constant per second at 200, 300 and 400 °C. All are for the bare face, and count from reactants that lie apart, so crowding changes them. A rate is the constant times each reactant's coverage, and a landing's is for one site at its dose's pressure. The bonds and the prefactor are rev-vdW-DF2's, and the prefactor goes with the electronic barrier at 300 °C. The lists of fastest steps rank only scissions, chosen transfers and desorption, and not additions or most other reverse steps, which may be faster.", "cycle": {"simulation": "rev-vdW-DF2's at 225 °C", "outcome": "self-limited growth", "its last cycle's balance for each Ni atom, to two figures, without traces but with side reactions, which an endless supply of gas can make huge": "Ni(dmap)2(g) + 0.8 O2(g) → Ni(s) + 1.8 CH3N(CH3)CH2C(CH3)O(g) + 0.55 CO2(g) + 0.16 HCN(g) + 0.084 CO(g) + 1.2 H2(g) + 0.58 H2O(g)", "route": "One closed route along that cycle's net flows, for one unit of Ni. Others run beside it, so its net reaction needn't be the balance. On balance this route takes up no O2 and H2.", "net": {"reaction": "Ni(dmap)2(g) → Ni(s) + 2 CH3N(CH3)CH2C(CH3)O(g) + H2(g)", "electronic energy, and free energy at 200, 300 and 400 °C with each gas at 1 bar, in eV": {"rev-vdW-DF2": [1.03, -1.21, -1.61, -2.01], "r²SCAN+rVV10": [1.39, -0.84, -1.24, -1.64], "optB88-vdW": [1.13, -1.11, -1.51, -1.9], "RPBE": [0.17, -2.07, -2.47, -2.86]}, "agreement": "The functionals agree on the sign at 300 °C, where they differ by up to 1.23 eV, or 72% of its mean size.", "by_other_methods": {"about": "Enthalpy at 298 K, partly from measurement. The gases and the solid's free atoms are in each method, in Gaussians, with rev-vdW-DF2's vibrations. The atoms condense by their elements' measured enthalpies of sublimation (CRC Handbook, 2000), and a compound forms from its elements in rev-vdW-DF2. It has no spin–orbit coupling, whose lowering of a heavy atom would put deposition further downhill. No rate or simulation uses it. Against the tabulated enthalpies of 12 reductions of gaseous halides and oxides by H₂, the mean absolute error was 0.46 eV (20% of the mean size) in ωB97M-V, 0.55 (23%) in ωB97M(2) and 0.35 (15%) in CCSD(T). So ωB97M-V missed our pass mark (0.5 eV and 15%). On the 26 reactions by which the slabs' methods were checked, the mean absolute error was 0.72 eV (21% of the mean size) in ωB97M-V, 0.85 (25%) in ωB97M(2) and 0.32 (9.4%) in CCSD(T). On the 3 that burn ligands, the mean absolute error was 1.68 eV (2.7% of the mean size) in ωB97M-V, 1.68 (2.7%) in ωB97M(2) and 0.32 (2.1%) in CCSD(T) (on the 1 that gave a value). No scored case had Rh or Ir. The double hybrid ωB97M(2) can break down on Ni and Co complexes: it gives 4.0 eV for Ni(CO)4 → Ni + 4 CO, over twice CCSD(T)'s 1.9. No scored case had Co.", "enthalpy_at_25_°C_eV": {"CCSD(T)": 1.46, "ωB97M-V": 0.66, "ωB97M(2)": 1.64}}}, "doses": [{"dose": "Ni(dmap)2", "sum": "Ni(dmap)2(g) → Ni(s) + 2 CH3N(CH3)CH2C(CH3)O(g) + H2(g)", "steps": [{"step": "Ni(dmap)2(g) → Ni(dmap)2*", "rev-vdW-DF2": [-2.28, 0.0, 3.7, 3.7, 3.6], "r²SCAN+rVV10": [-2.98, 0.0, 3.7, 3.7, 3.6], "optB88-vdW": [-2.53, 0.0, 3.7, 3.7, 3.6], "RPBE": [0.22, 0.22, -3.9, -3.4, -3.0]}, {"step": "Ni(dmap)2* → Ni(CH3N(CH3)CH2C(CH3)O)(dmap)* + H*", "rev-vdW-DF2": [-0.42, 0.79, 7.4, 8.6, 9.5], "r²SCAN+rVV10": [-0.34, 1.04, 4.7, 6.4, 7.7], "optB88-vdW": [-0.31, 0.86, 6.6, 8.0, 9.0], "RPBE": [0.09, 0.63, 9.1, 10.0, 10.7], "bonds_at_the_saddle": "C–H 1.68 Å", "log10_prefactor": 15.6}, {"step": "Ni(CH3N(CH3)CH2C(CH3)O)(dmap)* → Ni(dmap)* + CH3N(CH3)CH2C(CH3)O*", "note": "Its lowest proposed path had no saddle. Any further barrier is the height of a pose on that path over the lowest one.", "rev-vdW-DF2": [0.13, 0.61, 7.5, 8.7, 9.6], "r²SCAN+rVV10": [0.05, 0.53, 8.3, 9.4, 10.2], "optB88-vdW": [0.16, 0.57, 7.9, 9.0, 9.9], "RPBE": [-0.26, 0.49, 8.8, 9.8, 10.5], "log10_prefactor": 14.1}, {"step": "Ni(dmap)* → Ni* + dmap*", "note": "Its lowest proposed path had no saddle. Any further barrier is the height of a pose on that path over the lowest one.", "rev-vdW-DF2": [0.31, 6.1, 7.0, 7.7], "r²SCAN+rVV10": [0.21, 0.36, 8.0, 8.6, 9.0], "optB88-vdW": [0.31, 0.56, 5.9, 6.9, 7.6], "RPBE": [0.78, 1.17, -0.6, 1.5, 3.0], "log10_prefactor": 11.8}, {"step": "dmap* → CH3N(CH3)CH2C(CH3)O* + H*", "rev-vdW-DF2": [0.16, 0.87, 5.5, 6.9, 7.9], "r²SCAN+rVV10": [0.29, 1.0, 4.2, 5.8, 7.0], "optB88-vdW": [0.25, 0.97, 4.5, 6.1, 7.2], "RPBE": [0.39, 1.01, 4.1, 5.7, 6.8], "bonds_at_the_saddle": "C–H 1.50 Å", "log10_prefactor": 14.6}, {"step": "CH3N(CH3)CH2C(CH3)O* → CH3N(CH3)CH2C(CH3)O(g)", "times": "2", "rev-vdW-DF2": [1.6, 1.6, 3.7, 6.5, 8.5], "r²SCAN+rVV10": [2.11, 2.11, -1.7, 2.1, 4.8], "optB88-vdW": [1.68, 1.68, 2.9, 5.9, 7.9], "RPBE": [-0.38, 0.0, 13.0, 13.1, 13.1], "log10_prefactor": 20.6}, {"step": "2 H* → H2*, with no saddle by assumption", "note": "Many starts of H2* fell apart as they relaxed on the learned potential PET-MAD, so the simulation lets it split and rejoin with no saddle, beside any path that has one. DFT didn't test that.", "reaction_energy_eV": {"rev-vdW-DF2": 0.82, "r²SCAN+rVV10": 0.85, "optB88-vdW": 0.79, "RPBE": 0.76}}, {"step": "H2* → H2(g)", "rev-vdW-DF2": [0.26, 0.26, 11.8, 12.2, 12.4], "r²SCAN+rVV10": [0.35, 0.35, 10.9, 11.4, 11.7], "optB88-vdW": [0.2, 0.2, 12.5, 12.7, 12.9], "RPBE": [0.0, 0.0, 13.0, 13.1, 13.1], "log10_prefactor": 14.4}, {"step": "Ni* → Ni(s)", "reaction_energy_eV": {"rev-vdW-DF2": -1.17, "r²SCAN+rVV10": -1.26, "optB88-vdW": -1.11, "RPBE": -1.05}}]}]}, "competing_reactions": {"fastest_steps_of_each_reactant_and_ligand": {"Ni(dmap)2*": [{"step": "Ni(dmap)2* → Ni(CH3N(CH3)CH2C(CH3)O)(dmap)* + H*", "values": "as above"}, {"step": "Ni(dmap)2* → Ni(CH3N(CH2)CH2CH(CH3)O)(dmap)* + H*", "rev-vdW-DF2": [-0.37, 0.81, 5.6, 6.8, 7.7], "r²SCAN+rVV10": [-0.42, 0.89, 4.8, 6.2, 7.2], "optB88-vdW": [-0.21, 0.92, 4.5, 5.9, 6.9], "RPBE": [0.2, 1.14, 2.1, 4.0, 5.3], "bonds_at_the_saddle": "C–H 1.53 Å", "log10_prefactor": 14.0}, {"step": "Ni(dmap)2* + H* → Ni(dmap)* + Hdmap*", "note": "Its top is the highest of several saddles.", "rev-vdW-DF2": [0.39, 0.95, 4.1, 5.8, 7.0], "r²SCAN+rVV10": [0.66, 1.14, 2.0, 4.1, 5.5], "optB88-vdW": [0.41, 0.99, 3.7, 5.4, 6.7], "RPBE": [-0.14, 1.03, 3.2, 5.0, 6.3], "bonds_at_the_saddle": "Ni–O 1.96 Å, O–H 1.44 Å", "log10_prefactor": 14.1}, {"step": "Ni(dmap)2* → Ni(dmap)2(g)", "rev-vdW-DF2": [2.28, 2.28, -6.0, -1.9, 1.1], "r²SCAN+rVV10": [2.98, 2.98, -13.4, -7.9, -4.1], "optB88-vdW": [2.53, 2.53, -8.7, -4.0, -0.8], "RPBE": [-0.22, 0.0, 13.0, 13.1, 13.1], "log10_prefactor": 18.2}], "O2*": [{"step": "O2* → 2 O*", "rev-vdW-DF2": [-3.28, 0.04, 12.4, 12.4, 12.5], "r²SCAN+rVV10": [-3.46, 0.01, 12.7, 12.7, 12.7], "optB88-vdW": [-3.27, 0.04, 12.3, 12.4, 12.4], "RPBE": [-3.09, 0.07, 12.0, 12.1, 12.2], "bonds_at_the_saddle": "O–O 1.51 Å", "log10_prefactor": 12.7}, {"step": "O2* → O2(g)", "rev-vdW-DF2": [1.67, 1.67, -0.8, 2.2, 4.2], "r²SCAN+rVV10": [1.82, 1.82, -2.5, 0.8, 3.1], "optB88-vdW": [1.73, 1.73, -1.4, 1.7, 3.8], "RPBE": [0.91, 0.91, 7.3, 8.9, 10.0], "log10_prefactor": 16.9}], "H2*": [{"step": "H2* → 2 H*", "rev-vdW-DF2": [-0.82, 0.07, 13.0, 13.1, 13.1], "r²SCAN+rVV10": [-0.85, 0.07, 13.0, 13.1, 13.1], "optB88-vdW": [-0.79, 0.1, 12.8, 12.9, 12.9], "RPBE": [-0.76, 0.09, 12.9, 13.0, 13.0], "bonds_at_the_saddle": "H–H 1.13 Å", "log10_prefactor": 13.7}, {"step": "H2* → H2(g)", "values": "as above"}], "dmap*": [{"step": "dmap* → CH3N(CH3)CH2C(CH3)O* + H*", "values": "as above"}, {"step": "dmap* → CH3N(CH2)CH2CH(CH3)O* + H*", "rev-vdW-DF2": [0.04, 0.88, 5.1, 6.4, 7.4], "r²SCAN+rVV10": [0.11, 0.9, 4.9, 6.3, 7.3], "optB88-vdW": [0.13, 0.99, 3.9, 5.5, 6.6], "RPBE": [0.28, 1.08, 2.9, 4.6, 5.9], "bonds_at_the_saddle": "C–H 1.53 Å", "log10_prefactor": 14.2}, {"step": "dmap* + O* → CH3N(CH2)CH2CH(CH3)O* + OH*", "rev-vdW-DF2": [0.26, 1.46, -0.9, 1.6, 3.3], "r²SCAN+rVV10": [0.15, 1.28, 1.1, 3.2, 4.6], "optB88-vdW": [0.32, 1.55, -1.7, 0.8, 2.6], "RPBE": [0.46, 1.68, -3.1, -0.3, 1.7], "bonds_at_the_saddle": "C–H 1.50 Å, H–O 1.23 Å", "log10_prefactor": 14.4}]}, "the_precursor_alone": {"about": "One dose and purge of the precursor on the clean face at 400 °C, in rev-vdW-DF2's simulation.", "gases_given_off_less_taken_up_per_nm2": {"CH3N(CH3)CH2C(CH3)O(g)": 92, "H2(g)": 63, "Ni(dmap)2(g)": -48, "HCN(g)": 3.1, "CO(g)": 2.8, "CO2(g)": 0.14, "C2H2(g)": 0.03}, "left_on_each_nm2": {"C2*": 4.7, "C*": 0.093}, "one_of_its_routes": "Ni(dmap)2(g) → Ni(s) + 2 CH3N(CH3)CH2C(CH3)O(g) + H2(g)", "steps": [{"step": "Ni(dmap)2(g) → Ni(dmap)2*", "values": "as above"}, {"step": "Ni(dmap)2* → Ni(CH3N(CH3)CH2C(CH3)O)(dmap)* + H*", "values": "as above"}, {"step": "Ni(CH3N(CH3)CH2C(CH3)O)(dmap)* → Ni(dmap)* + CH3N(CH3)CH2C(CH3)O*", "values": "as above"}, {"step": "Ni(dmap)* → Ni(CH3N(CH3)CH2C(CH3)O)* + H*", "rev-vdW-DF2": [0.11, 0.9, 5.8, 7.2, 8.2], "r²SCAN+rVV10": [0.34, 1.04, 4.4, 6.0, 7.2], "optB88-vdW": [0.17, 0.95, 5.3, 6.8, 7.8], "RPBE": [0.05, 0.99, 4.9, 6.4, 7.5], "bonds_at_the_saddle": "C–H 1.62 Å", "log10_prefactor": 15.1}, {"step": "Ni(CH3N(CH3)CH2C(CH3)O)* → Ni* + CH3N(CH3)CH2C(CH3)O*", "rev-vdW-DF2": [0.37, 0.68, 3.7, 4.9, 5.8], "r²SCAN+rVV10": [0.16, 0.35, 7.2, 7.8, 8.2], "optB88-vdW": [0.4, 0.71, 3.4, 4.7, 5.6], "RPBE": [1.12, 1.53, -5.4, -2.6, -0.6], "bonds_at_the_saddle": "Ni–O 2.56 Å", "log10_prefactor": 10.9}, {"step": "CH3N(CH3)CH2C(CH3)O* → CH3N(CH3)CH2C(CH3)O(g)", "times": "2", "values": "as above"}, {"step": "2 H* → H2*, with no saddle by assumption", "values": "as above"}, {"step": "H2* → H2(g)", "values": "as above"}, {"step": "Ni* → Ni(s)", "values": "as above"}]}, "by_thermodynamics": {"about": "Each reactant's most favourable overall reaction by itself or with the film, whatever its rate, among the calculated solids and this network's gases, by rev-vdW-DF2's free energy at 300 °C.", "Ni(dmap)2": {"reaction": "Ni(dmap)2(g) → Ni(s) + 3 C(s) + CO2(g) + N2(g) + 6 CH4(g)", "electronic energy, and free energy at 200, 300 and 400 °C with each gas at 1 bar, in eV": {"rev-vdW-DF2": [-3.19, -8.85, -9.89, -10.92], "r²SCAN+rVV10": [-3.03, -8.68, -9.73, -10.75], "optB88-vdW": [-3.25, -8.9, -9.94, -10.97], "RPBE": [-5.11, -10.76, -11.8, -12.83]}, "agreement": "The functionals agree on the sign at 300 °C, where they differ by up to 2.07 eV, or 20% of its mean size."}, "O2": {"reaction": "2 Ni(s) + O2(g) → 2 NiO(s)", "electronic energy, and free energy at 200, 300 and 400 °C with each gas at 1 bar, in eV": {"rev-vdW-DF2": [-2.99, -2.14, -1.96, -1.79], "r²SCAN+rVV10": [-5.02, -4.16, -3.99, -3.82], "optB88-vdW": [-3.4, -2.54, -2.37, -2.2], "RPBE": [-2.08, -1.22, -1.05, -0.88]}, "agreement": "The functionals agree on the sign at 300 °C, where they differ by up to 2.94 eV, or 126% of its mean size."}, "H2": "none"}, "decomposition_in_the_gas": {"method": "Single points in Gaussian bases in our DFT code, on PBE0-D3(BJ) structures, for the single steps that a search with the learned potential OrbMol-v2 found likeliest. Saddles have transition-state theory's rates, and bonds that break without one a ceiling, from rejoining at every collision. The rates are for 10 Pa of the vapour in 100 Pa of N2, and are forward ones alone, so less is lost where the products rejoin. Surfaces, chains and routes of several steps aren't counted, and can be far faster. Against 5 measured rates of silanes' and aluminium alkyls' eliminations at high pressure, the rates were off by a mean factor of 18.1 in ωB97M-V, 19.8 in PBE0-D3(BJ) and 86.0 in r²SCAN-D4. As free-energy barriers, in ωB97M-V, 8 differences between them of over 0.2 eV (0.68 on average) were 29% off, and 100% had the right sign. So ωB97M-V missed our pass mark (tenfold, with differences under 50% off and 85% right in sign). No transition metal's rate was checked, nor the slowing at low pressure. These rates aren't in the simulation.", "Ni(dmap)2": {"fastest_at_400_°C": "Ni(dmap)2 → NiH(dmap) + CH3N(CH3)CH2C(CH3)O", "doubts": ["Some of these results are doubtful; see the notes after them."], "log10 of the calculated channels' forward rate per second at 200, 300 and 400 °C": {"ωB97M-V": [-4.7, -1.4, 0.9], "PBE0-D3(BJ)": [-3.3, -0.3, 1.9], "r²SCAN-D4": [-3.3, 0.2, 2.5], "ωB97M(2)": [-8.7, -3.2, 0.1], "CCSD(T)": [-6.8, -1.6, 0.8]}, "notes_on_the_results": {"doubts": ["The total lacks Ni(dmap)2 → Ni(dmap)(CH3) + CH3N(CH3)CH2CHO, which has no rate but may be faster.", "The fastest channel, Ni(dmap)2 → NiH(dmap) + CH3N(CH3)CH2C(CH3)O, needs a change of spin, so its real rate may be lower by many powers of ten.", "ωB97M-V's energy of Ni(dmap)2 → NiH(dmap) + CH3N(CH3)CH2C(CH3)O is 44 kJ/mol below CCSD(T)'s 293 (both electronic), so the main value is unsure.", "The energy of Ni(dmap)2 → NiH(dmap) + CH3N(CH3)CH2C(CH3)O by ωB97M(2) lies 49 kJ/mol outside the other functionals' 243 to 262 (all electronic). Either side may be wrong."]}}, "O2": {"fastest_at_400_°C": "O2 → 2 O", "log10 of a ceiling on the calculated channels' forward rate per second at 200, 300 and 400 °C": {"ωB97M-V": [-48.3, -38.7, -32.0], "PBE0-D3(BJ)": [-49.1, -39.4, -32.5], "r²SCAN-D4": [-51.4, -41.2, -34.1], "ωB97M(2)": [-47.9, -38.4, -31.7], "CCSD(T)": [-45.8, -36.6, -30.2]}}, "H2": {"fastest_at_400_°C": "H2 → 2 H", "log10 of a ceiling on the calculated channels' forward rate per second at 200, 300 and 400 °C": {"ωB97M-V": [-39.8, -31.6, -25.8], "PBE0-D3(BJ)": [-38.0, -30.1, -24.5], "r²SCAN-D4": [-39.4, -31.3, -25.6], "ωB97M(2)": [-39.8, -31.6, -25.8], "CCSD(T)": [-40.2, -31.9, -26.1]}}}}, "simulated_growth": {"about": "Simulated every 25 °C. Growth is the metal's atoms a nm² in the last cycle, and counts from 0.15. It's unlimited, as in chemical vapour deposition, if it's over 30 or if a dose of the precursor by itself still deposits over a quarter as much after 200 to 1,900 s of it, on the shared steps, which lack any traps or routes that this cycle's add. That deposit may then still be changing, by tenfold or more. What one reactant deposits otherwise is named at about that share, and etching is a net loss of the metal. Such rates assume an endless supply of gas. Self-limited growth needn't be saturated, since the cycle may clear the residues that stop a reactant by itself. A window is where growth is self-limited, the metal's share of the deposit is within 9 at.% of the film's, the precursor doesn't go on depositing with its residues, and no foreign solid is named. One is named only if it's favoured at the end of every dose (in unlimited growth, of the precursor's), among the elements and the incomplete set of compounds, nearly all binary, that were calculated. The face also has to hold over one atom a nm² of each of its foreign elements, even if only in whole ligands, so a solid may be favoured within a window too. Of several, the one that gains most for each of its atoms is named, though another may be more stable. All four functionals put every checked deposition from a halide, a carbonyl or RuO4 too far uphill, by about half of its enthalpy's mean size, so a lack of growth, or etching, may be false even where they agree.", "doubt": "With no Hubbard U, rev-vdW-DF2 forms NiO from its elements with a static energy of -1.50 eV, 40% less in size than r²SCAN+rVV10's -2.51, so it may miss an oxide. The precursor's carbon has no sink in the model's main runs, so any that stays shuts the face, and limits the growth by assumption. A lack of deposition by the precursor alone, or a window's upper end, is therefore no sign that it's stable. In the other limit, if its carbon can also become graphite with no barrier, which may be too easy, the precursor alone first goes on depositing at 150 °C in rev-vdW-DF2. Only bare C atoms and chains become graphite, so any other fragments can jam the face, and delay that by over 100 K. NiO leaves as fast as its vapour pressure in the model allows at 550 to 650 °C in RPBE. That rate is an upper bound, and the pressure can be several powers of ten off, so any etching, onset or end of growth there is unsure.", "rev-vdW-DF2": {"outcomes": {"50 to 75 °C": "no growth of Ni, with solid C favoured", "100 to 325 °C": "self-limited growth", "350 to 550 °C": "unlimited growth, with solid C favoured", "575 to 650 °C": "unlimited growth, with solid C favoured; the precursor by itself deposits more if its residues can form Ni3C (which is unstable to its elements at 300 °C, and so stands for an impure film)"}, "°C": [100, 150, 200, 250, 300, 350, 400], "Ni in a cycle": [2.0, 6.1, 16, 22, 27, 33, 41], "Ni from the precursor alone, with no sink for its carbon": [0, 0, 0, 0.0098, 0.024, 0.048, 0.12], "the same if its residues can form solids": [0, 0, 0.37, 0.51, 0.67, 0.75, 0.88], "Ni from the precursor alone, if its residues can form solids, and its carbon graphite, with no barrier": [0, 0.19, 0.34, 0.46, 0.6, 0.7, 0.84], "C left in broken ligands by its first dose": [11, 11, 11, 9.6, 7.8, 8.6, 9.5], "at_75_°C_where_the_cycles_give_no_growth": {"left_on_each_nm2": {"O*": 5.4, "NiO(dmap)*": 2.3, "H*": 1.4, "CH3N(C)CH2CCH*": 0.092}, "most_limiting_step": "H* + O* → OH*, in the dose and purge of H2. Its barrier on the bare face is 1.25 eV. Made ten times faster both ways, it raises the growth a few cycles later from 6.7e-06 to 12, the most of 1 tried that pile up no residue. Over the last 20 of 200 more cycles the mean growth is 1.7 with that haste, and 6e-06 without."}}, "r²SCAN+rVV10": {"outcomes": {"50 to 75 °C": "no growth of Ni, with solid NiO favoured", "100 °C": "self-limited growth, with solid C favoured", "125 to 650 °C": "self-limited growth"}, "°C": [100, 150, 200, 250, 300, 350, 400], "Ni in a cycle": [0.64, 1.5, 2.0, 2.3, 2.2, 2.2, 2.4], "Ni from the precursor alone, with no sink for its carbon": [0, 0, 0, 0, 0, 0, 0], "Ni from the precursor alone, if its residues can form solids, and its carbon graphite, with no barrier": [0.021, 0.028, 1.9, 11, 120, 1100, 7400], "C left in broken ligands by its first dose": [11, 12, 11, 9.3, 9.0, 9.1, 9.5], "at_75_°C_where_the_cycles_give_no_growth": {"left_on_each_nm2": {"H*": 12, "O*": 6.1, "NiO(dmap)*": 2.3, "CHCHO*": 0.21}, "most_limiting_step": "The face is still slowly filling with C and N, of which the doses remove less than they bring."}}, "optB88-vdW": {"outcomes": {"50 to 75 °C": "no growth of Ni, with solid C favoured", "100 °C": "self-limited growth, with solid C favoured", "125 to 175 °C": "self-limited growth", "200 to 650 °C": "unlimited growth, with solid C favoured"}, "°C": [100, 150, 200, 250, 300, 350, 400], "Ni in a cycle": [9.0, 15, 34, 41, 32, 37, 52], "Ni from the precursor alone, with no sink for its carbon": [0.024, 0, 0.021, 0.27, 0.66, 3.6, 12], "the same if its residues can form solids": [0.024, 0, 0.84, 2.0, 3.5, 4.1, 4.4], "Ni from the precursor alone, if its residues can form solids, and its carbon graphite, with no barrier": [0.024, 0.25, 0.8, 1.8, 2.9, 3.6, 4.0], "still_changing_in_the_last_cycle": "100 °C", "C left in broken ligands by its first dose": [11, 11, 11, 10, 7.4, 8.9, 9.4], "at_75_°C_where_the_cycles_give_no_growth": {"left_on_each_nm2": {"O*": 7.7, "NiO(dmap)*": 2.4, "H*": 0.093}, "most_limiting_step": "H* + O* → OH*, in the dose and purge of H2. Its barrier on the bare face is 1.28 eV. Made ten times faster both ways, it raises the growth a few cycles later from 1e-08 to 4.3, the most of 1 tried that pile up no residue. Over the last 20 of 200 more cycles the mean growth is 15 with that haste, and 1.1e-08 without."}}, "RPBE": {"outcomes": {"50 to 575 °C": "no growth of Ni", "600 to 650 °C": "etching"}, "°C": [100, 150, 200, 250, 300, 350, 400], "Ni in a cycle": [0, 0, 0, 0, 0, 0, 0], "Ni from the precursor alone, with no sink for its carbon": [0, 0, 0, 0, 0, 0, 0], "Ni from the precursor alone, if its residues can form solids, and its carbon graphite, with no barrier": [0, 0, 0, 0, 0, 0, 0], "C left in broken ligands by its first dose": [0, 0, 0, 0, 0, 0, 0], "at_400_°C_where_the_cycles_give_no_growth": {"left_on_each_nm2": {}, "most_limiting_step": "Ni(dmap)2* → Ni(CH3N(CH3)CH2C(CH3)O)(dmap)* + H*, in the dose and purge of Ni(dmap)2. Its barrier on the bare face is 0.63 eV. Made ten times faster both ways, it raises the growth a few cycles later from 0.0001 to 0.00099, the most of 13 tried that pile up no residue. Over the last 20 of 200 more cycles the mean growth is 0.00099 with that haste, and 0.0001 without."}}, "rev-vdW-DF2, if every adsorbate crowds every other": {"50 to 100 °C": "no growth of Ni, with solid NiO favoured", "125 to 175 °C": "self-limited growth, with solid C favoured", "200 to 250 °C": "self-limited growth", "275 to 325 °C": "self-limited growth; the precursor by itself deposits more if its residues can form Ni3C (which is unstable to its elements at 300 °C, and so stands for an impure film)", "350 to 650 °C": "unlimited growth, with solid C favoured; the precursor by itself deposits more if its residues can form Ni3C (which is unstable to its elements at 300 °C, and so stands for an impure film)"}}, "one_simulated_cycle": {"about": "Cycle 5 of rev-vdW-DF2's simulation at 225 °C, on each nm². Only the largest amounts are given.", "doses": [{"dose": "Ni(dmap)2", "gases_given_off_less_taken_up": {"CH3N(CH3)CH2C(CH3)O(g)": 32, "H2(g)": 29, "Ni(dmap)2(g)": -17, "HCN(g)": 2.7, "CO(g)": 1.4}, "left_after_its_purge": {"CHC*": 3.4, "CO*": 1.3, "C2*": 0.56, "C2H2*": 0.13}}, {"dose": "O2", "gases_given_off_less_taken_up": {"O2(g)": -14, "CO2(g)": 9.4, "H2(g)": 1.2, "H2O(g)": 0.58}, "left_after_its_purge": {"O*": 9.5}}, {"dose": "H2", "gases_given_off_less_taken_up": {"H2(g)": -9.5, "H2O(g)": 9.5, "CH4(g)": 0.02}, "left_after_its_purge": {}}]}, "simulated_window_up_to_400_°C": {"rev-vdW-DF2": "100 to 325 °C", "r²SCAN+rVV10": "125 to 400 °C", "optB88-vdW": "125 to 175 °C", "RPBE": "none", "agreement": "The functionals disagree on whether there is one.", "rev-vdW-DF2, if every adsorbate crowds every other": "200 to 250 °C", "what the precursor's own deposition leaves of each window if its carbon can also become graphite with no barrier": {"rev-vdW-DF2": "100 to 325 °C", "r²SCAN+rVV10": "125 to 175 °C", "optB88-vdW": "125 to 175 °C"}, "caveat": "Within rev-vdW-DF2's window, a long dose of the precursor by itself favours solid C. It might go on decomposing on that solid, which the model can't show, so a real window may end far lower.", "solids_within_a_cycle": "At 225 °C rev-vdW-DF2 favours solid C after Ni(dmap)2, by 0.92 eV an atom; and NiO after O2, by 0.45 eV an atom. The model keeps such atoms on top, for another dose to remove, so a real film may be less pure, or that solid.", "self-limited growth, without the window's other conditions": {"rev-vdW-DF2": "100 to 325 °C", "r²SCAN+rVV10": "100 to 400 °C", "optB88-vdW": "100 to 175 °C", "RPBE": "none"}}}